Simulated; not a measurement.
{"formula": "TiNiCuIn", "space_group": "F-43m", "property": "optical response and colour of a metal", "method": {"name": "r²SCAN", "program": "dft", "known_error": "In our tests on 21 metals, its reflectance near 633 nm missed the measured one by 4 percentage points in the median, but by 19 to 28 in copper, TiN and AuAl₂, and in an earlier test by 38 in VN."}, "notes": ["The spectrum is that of independent particles, without local fields or spin–orbit coupling. The free electrons' damping isn't calculated, but taken as 0.1 eV. The transitions between bands are smeared by 0.1 eV, and their lifetimes, which would smooth peaks and dips, are left out.", "A reflectance is a flat surface's at normal incidence, and the colour is that of its mirror reflection in daylight. They and ε are means over polarisations. The film is free-standing and has that mean ε, and the sunlight is AM1.5G. The sphere is far smaller than the wavelength, and a value for a range is a mean over photon energy. The dip is the lowest clear local minimum from 390 to 750 nm, and its place is only rough.", "r²SCAN puts the filled d bands of Cu too high, so any transitions from them begin too low, in a true metal by some tenths of an eV.", "The lowest plasmon is taken as the first energy at which ε₁ rises through zero with an ε₂ under 2, or under 5 if that zero is sharp. The strongest peak of energy loss can lie far higher. Over 8 eV ε₁ often grazes zero, so the plasmon can be many eV wide, and another zero could have counted. Its energy hasn't been tested against measurement."], "structure": {"cell": {"a": 6.126}, "sites": [["Ti", "4a", 0, 0, 0], ["Ni", "4c", 0.25, 0.25, 0.25], ["Cu", "4d", 0.75, 0.75, 0.75], ["In", "4b", 0.5, 0.5, 0.5]], "relaxed_in": "r²SCAN", "starting_structure": "a calculated one from the Open Quantum Materials Database"}, "values": {"unscreened_plasma_energy_of_free_electrons_eV": 3.23, "lowest_plasmon_eV": 13.8, "interband_onset_eV": 0.33, "reflectance_percent": {"450 nm": 42, "550 nm": 45, "633 nm": 42, "650 nm": 43}, "permittivity_at_633_nm": {"ε1": 6.3, "ε2": 14}, "dip_in_reflectance": {"wavelength_nm": 610, "reflectance_percent": 42}, "interband_ε2": {"0.5 eV": 18, "0.75 eV": 37, "1 eV": 44, "1.25 eV": 30, "1.5 eV": 18, "2 eV": 13, "3 eV": 18, "5 eV": 10}, "colour_CIELAB": {"L*": 72, "a*": -4, "b*": 1, "C*": 4}, "sunlight_absorbed_by_an_opaque_piece_percent": 49, "daylight_through_a_10_nm_film_percent": 28, "absorption_of_a_small_sphere_in_water_um2_per_um3": {"400 to 700 nm": 11, "700 to 1350 nm": 6.2}, "mean_interband_ε2_from_800_to_2500_nm": 33}, "ground_state": {"method": "r²SCAN", "program": "dft", "energy_above_hull_meV_per_atom": 12, "magnetic_order": "none"}, "notes_on_the_results": {"notes": ["The mean ε₁ first rises through zero at 0.42 eV, but with an ε₂ of 19 that is too damped to count as a plasmon. The lowest zero that is sharp, or has little loss, is the plasmon at 13.80 eV.", "Up to 8 eV, the mean ε₂ of the transitions between bands has local peaks of 45 at 1.0 eV and 24 at 3.2 eV. It first reaches 1 at 0.33 eV. A clear window, in which it stays under 1 just above the plasmon, is looked for only where the plasmon lies under 5 eV.", "Between 0.5 and 5 eV, a small sphere of it in water absorbs with its most prominent peak at 2.60 eV, where its cross-section for each volume is 14 μm² per μm³ and ε is 5.4 + 14i. By 5 eV that cross-section has risen further, to 51. The sphere's plasmon needs ε₁ near −3.5 and a small ε₂."]}, "run_times": {"this_property": ["r²SCAN single point with independent-particle optics (4 atoms, 1,024 k-points, 61 bands, k·p interpolation between the k-points): 25 s on 4 vCPUs (AMD EPYC)."]}}